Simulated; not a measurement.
{"formula": "MgRuIrSb", "space_group": "F-43m", "property": "optical response and colour of a metal", "method": {"name": "r²SCAN", "program": "dft", "known_error": "In our tests on 21 metals, its reflectance near 633 nm missed the measured one by 4 percentage points in the median, but by 19 to 28 in copper, TiN and AuAl₂, and in an earlier test by 38 in VN."}, "notes": ["The spectrum is that of independent particles, without local fields or spin–orbit coupling. The free electrons' damping isn't calculated, but taken as 0.1 eV. The transitions between bands are smeared by 0.1 eV, and their lifetimes, which would smooth peaks and dips, are left out.", "A reflectance is a flat surface's at normal incidence, and the colour is that of its mirror reflection in daylight. They and ε are means over polarisations. The film is free-standing and has that mean ε, and the sunlight is AM1.5G. The sphere is far smaller than the wavelength, and a value for a range is a mean over photon energy. The dip is the lowest clear local minimum from 390 to 750 nm, and its place is only rough.", "The lowest plasmon is taken as the first energy at which ε₁ rises through zero with an ε₂ under 2, or under 5 if that zero is sharp. The strongest peak of energy loss can lie far higher. Over 8 eV ε₁ often grazes zero, so the plasmon can be many eV wide, and another zero could have counted. Its energy hasn't been tested against measurement."], "values": {"unscreened_plasma_energy_of_free_electrons_eV": 2.37, "lowest_plasmon_eV": 19.45, "interband_onset_eV": null, "reflectance_percent": {"450 nm": 43, "550 nm": 52, "633 nm": 48, "650 nm": 48}, "permittivity_at_633_nm": {"ε1": 6.6, "ε2": 18}, "dip_in_reflectance": {"wavelength_nm": 430, "reflectance_percent": 40}, "interband_ε2": {"0.5 eV": 29, "0.75 eV": 63, "1 eV": 34, "1.25 eV": 28, "1.5 eV": 22, "2 eV": 18, "3 eV": 15, "5 eV": 9.6}, "colour_CIELAB": {"L*": 76, "a*": -5, "b*": 7, "C*": 9}, "sunlight_absorbed_by_an_opaque_piece_percent": 47, "daylight_through_a_10_nm_film_percent": 24, "absorption_of_a_small_sphere_in_water_um2_per_um3": {"400 to 700 nm": 13, "700 to 1350 nm": 5.2}, "mean_interband_ε2_from_800_to_2500_nm": 38}, "structure": {"cell": {"a": 6.285}, "sites": [["Mg", "4a", 0, 0, 0], ["Ru", "4c", 0.25, 0.25, 0.25], ["Ir", "4d", 0.75, 0.75, 0.75], ["Sb", "4b", 0.5, 0.5, 0.5]], "relaxed_in": "r²SCAN", "starting_structure": "a calculated one from the Alexandria database"}, "ground_state": {"method": "r²SCAN", "program": "dft", "energy_above_hull_meV_per_atom": 86, "magnetic_order": "none"}, "notes_on_the_results": {"notes": ["The mean ε₁ first rises through zero at 0.29 eV, but with an ε₂ of 41 that is too damped to count as a plasmon. The lowest zero that is sharp, or has little loss, is the plasmon at 19.45 eV.", "Up to 8 eV, the mean ε₂ of the transitions between bands has 5 peaks, of which the lowest in energy and the most prominent are 67 at 0.7 eV, 21 at 3.2 eV, 12 at 4.1 eV and 10 at 6.9 eV. It is already over 1 at 0.3 eV, the lowest energy that is looked at, so no onset is given. A clear window, in which it stays under 1 just above the plasmon, is looked for only where the plasmon lies under 5 eV.", "Between 0.5 and 5 eV, a small sphere of it in water absorbs with its most prominent peak at 4.48 eV, where its cross-section for each volume is 47 μm² per μm³ and ε is 0.74 + 7.9i. The sphere's plasmon needs ε₁ near −3.5 and a small ε₂."]}, "run_times": {"this_property": ["r²SCAN single point with independent-particle optics (4 atoms, 1,024 k-points, 60 bands, k·p interpolation between the k-points): 40 s on 4 vCPUs (AMD EPYC)."]}}